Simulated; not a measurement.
{"material": "Gd₃Si₅ on c-BN(110)", "family": "contacts to nitride semiconductors", "design": {"semiconductor": "c-BN", "face": "(110)", "contact": "Gd3Si5"}, "name": "Gd₃Si₅ on c-BN(110)", "semiconductor": "c-BN", "semiconductor_face": "(110)", "contact": "Gd3Si5", "contact_structure": "AlB₂ type with ordered vacancies", "contact_space_group": "P-62m", "spin": "none, so any magnetic order is left out", "terminating_element": null, "segregated_element": null, "method": "Periodic cells of alternating semiconductor and contact, each with two interfaces and its own orientation of the contact, which takes the strain. The learned potential PET-MAD chose each cell's endings and arrangement. Our DFT code then relaxed all but the semiconductor's middle in r²SCAN (PAW, 480 eV). A barrier joins r²SCAN's Fermi level to the bulk's HSE06 band edges through the electrostatic potential in that middle, with spin–orbit coupling in the valence edge. It and the interface energy are means of the cell's two interfaces. The interface energy is against the bulk semiconductor and the strained contact, whose strain energy is the learned potential's, at the chemical potentials given, which are in the middle of any range that is left free, and against the pure element for any added atoms. That with no reservoir has each cell at the potentials that favour it least, of those that the two crystals allow. A relaxation has settled once its forces are under 0.12 eV/Å and the next step promises under 0.03 eV, or once they are under 0.35 eV/Å and two steps have gained under 0.03 eV.", "check_against_measurements": {"summary": "This method failed its comparison with measurements on such contacts. Against published electron barriers of 13 contacts on GaN and AlN, it was 1.16 eV off (root mean square), though studies of n-type and p-type layers differ by more than that among themselves. Within one study, the difference between two contacts was 1.00 eV off, which is worse than the 0.42 eV of predicting none. AlGaN₂, BN, most compounds and interface energies are unchecked. That comparison came before the search was made to favour stoichiometric faces, and a rerun of most of its cases was still worse than predicting none. The calculated gaps of GaN and AlN are 3.15 and 5.61 eV, against a measured 3.43 (Liu et al., MRS Proceedings) and 6.02 (Physical Review B 82, 075208, 2010). So these values are this method's, and aren't known to be a real contact's.", "properties": {}}, "known_limit": "Where our DFT code holds a lanthanide's 4f shell in the core, it uses pslibrary's PAW files with an added f projector. That projector was set by agreement with VASP, so a repeat in VASP isn't wholly independent.", "notes": ["the 4f electrons of Gd are held in the core, as for a trivalent atom", "every interface is clean and at 0 K; the search lets the outer 3 to 4 Å of each crystal mix, which for a reactive metal can take up most or all of the contact, as that may be only 11 Å thick", "the search is short and can miss the lowest arrangement, and the barriers have no image lowering or band bending", "the k-mesh is shifted to leave out the zone's centre, so states at a band's very edge aren't sampled; a negative barrier means that the Fermi level lies in the band, and its size is rough", "VASP supplied the band edges' small steps from the k-mesh to the true extrema, and the spin–orbit shift", "the learned potential was given Y in place of Gd", "in choosing the cells, any more or less N than a stoichiometric face has was priced at whichever end of the semiconductor's range of chemical potentials favours it least"], "electron_barrier_eV": 2.65, "hole_barrier_eV": 3.13, "hse06_band_gap_eV": 5.78, "interface_energy_J_per_m2": 2.08, "interface_energy_with_no_reservoir_J_per_m2": 3.53, "values_are": "means over the cells", "cells_without_a_result": 0, "barrier_standard_error_eV": 0.38, "barrier_standard_error_is": "from the difference between a cell's two interfaces", "chemical_potentials_against_the_elements_eV": {"B": -1.32, "N": -1.32, "Gd": -0.98, "Si": -0.59}, "cells": [{"contact_face": "(10-10)", "contact_strains_percent": [5.8, -6.6], "area_angstrom2": 27.7, "formula": "B44Gd9N46Si9", "electron_barrier_eV": 2.7, "hole_barrier_eV": 3.08, "interface_energy_J_per_m2": 1.73, "rough_electron_barriers_at_the_semiconductors_upper_and_lower_faces_from_the_field_in_its_middle_eV": [2.99, 2.41], "k_mesh": [6, 4, 1], "largest_force_eV_per_angstrom": 0.343, "relaxation_settled": true, "thickest_mixed_layer_angstrom": 0.0, "contact_atoms": 18, "contact_atoms_over_3.6_angstrom_from_the_semiconductors": 12, "structure_from_the_learned_potential": {"lattice_angstrom": [[2.555, 3.613, 0.0], [-5.11, 3.613, 0.0], [-3.207, 0.649, 33.713]], "species": ["Gd", "Si", "Si", "Gd", "Gd", "N", "B", "N", "N", "N", "B", "B", "N", "N", "N", "B", "B", "B", "B", "N", "N", "N", "B", "B", "N", "N", "B", "N", "B", "B", "N", "N", "N", "B", "B", "B", "N", "N", "N", "B", "B", "B", "N", "N", "N", "B", "B", "B", "N", "N", "N", "B", "B", "B", "N", "N", "N", "B", "B", "B", "N", "N", "N", "B", "B", "B", "B", "N", "N", "B", "B", "N", "B", "N", "N", "N", "B", "B", "B", "N", "B", "N", "B", "N", "B", "N", "N", "B", "N", "B", "B", "B", "N", "N", "N", "Gd", "Gd", "Si", "Si", "Gd", "Gd", "Si", "Si", "Gd", "Si", "Si", "Si", "Gd"], "cartesian_positions_angstrom": [[-0.722, 3.558, -12.868], [-0.376, 0.586, -12.419], [-3.565, 2.84, -12.309], [-3.418, 5.377, -10.586], [-1.907, 1.703, -10.21], [-0.027, 3.014, -9.884], [-0.034, 3.573, -8.422], [-3.827, 4.41, -8.345], [-1.305, 4.505, -8.329], [1.283, 4.427, -8.238], [-0.004, 0.153, -8.043], [-2.543, 3.782, -8.05], [-0.008, 2.66, -7.065], [-2.548, 2.67, -7.048], [-2.558, 6.276, -7.04], [-1.271, 5.396, -7.039], [-1.267, 1.768, -7.01], [1.26, 1.809, -7.01], [0.004, 3.595, -5.756], [-3.832, 4.501, -5.75], [-1.274, 4.503, -5.754], [-1.273, 0.888, -5.734], [-2.547, 3.605, -5.708], [-0.002, -0.009, -5.703], [0.0, 2.706, -4.48], [-2.552, 6.313, -4.467], [-1.271, 5.411, -4.458], [-2.552, 2.7, -4.47], [1.275, 1.806, -4.455], [-1.271, 1.8, -4.454], [-1.278, 4.517, -3.194], [-3.832, 4.517, -3.194], [-1.278, 0.903, -3.194], [-2.555, 3.613, -3.194], [-5.11, 3.613, -3.194], [0.0, 3.613, -3.194], [-2.555, 2.71, -1.916], [-2.555, 6.323, -1.916], [0.0, 2.71, -1.916], [-1.278, 5.42, -1.916], [1.278, 1.807, -1.916], [-1.278, 1.807, -1.916], [-1.278, 4.517, -0.639], [-3.832, 4.517, -0.639], [-1.278, 0.903, -0.639], [-2.555, 3.613, -0.639], [0.0, 0.0, -0.639], [0.0, 3.613, -0.639], [-2.555, 2.71, 0.639], [-2.555, 6.323, 0.639], [0.0, 2.71, 0.639], [-1.278, 5.42, 0.639], [-3.832, 5.42, 0.639], [-1.278, 1.807, 0.639], [-1.278, 4.517, 1.916], [-3.832, 4.517, 1.916], [-1.278, 0.903, 1.916], [-2.555, 3.613, 1.916], [-5.11, 3.613, 1.916], [0.0, 3.613, 1.916], [-2.555, 2.71, 3.194], [-2.555, 6.323, 3.194], [0.0, 2.71, 3.194], [-1.278, 5.42, 3.194], [1.278, 1.807, 3.194], [-1.278, 1.807, 3.194], [-2.554, 3.612, 4.454], [-1.277, 4.515, 4.468], [-3.831, 4.514, 4.47], [-0.0, 0.001, 4.453], [0.001, 3.608, 4.464], [-1.281, 0.897, 4.473], [-1.278, 5.43, 5.703], [-2.557, 6.321, 5.726], [-2.553, 2.709, 5.746], [-0.002, 2.698, 5.755], [1.277, 1.801, 5.738], [-1.276, 1.792, 5.75], [-2.564, 3.628, 6.991], [-1.263, 4.495, 7.022], [-0.007, -0.014, 7.02], [-3.848, 4.498, 7.017], [0.018, 3.59, 7.026], [1.279, 4.501, 7.051], [-1.295, 5.576, 8.05], [-2.553, 6.234, 8.223], [-2.569, 2.696, 8.31], [-3.827, 5.374, 8.339], [-0.002, 2.688, 8.353], [-1.266, 1.748, 8.383], [-2.557, 3.768, 9.424], [-0.021, 3.765, 9.453], [-3.694, 4.586, 9.67], [1.138, 4.563, 9.708], [-1.297, 4.128, 10.013], [-2.508, 6.477, 10.531], [-1.387, 2.312, 11.647], [-1.1, 4.899, 13.213], [0.888, 3.462, 13.222], [-3.947, 4.214, 13.79], [-1.374, 2.402, 15.303], [-1.728, 5.37, 15.473], [1.454, 3.11, 15.648], [-3.854, 4.159, 17.294], [-0.412, 4.435, 17.295], [1.447, 3.121, 18.945], [-1.747, 5.382, 19.086], [-1.379, 2.408, 19.309]]}, "structure_relaxed_in_r2scan": {"lattice_angstrom": [[2.555, 3.613, 0.0], [-5.11, 3.613, 0.0], [-3.377, 0.831, 33.908]], "species": ["Gd", "Si", "Si", "Gd", "Gd", "N", "B", "N", "N", "N", "B", "B", "N", "N", "N", "B", "B", "B", "B", "N", "N", "N", "B", "B", "N", "N", "B", "N", "B", "B", "N", "N", "N", "B", "B", "B", "N", "N", "N", "B", "B", "B", "N", "N", "N", "B", "B", "B", "N", "N", "N", "B", "B", "B", "N", "N", "N", "B", "B", "B", "N", "N", "N", "B", "B", "B", "B", "N", "N", "B", "B", "N", "B", "N", "N", "N", "B", "B", "B", "N", "B", "N", "B", "N", "B", "N", "N", "B", "N", "B", "B", "B", "N", "N", "N", "Gd", "Gd", "Si", "Si", "Gd", "Gd", "Si", "Si", "Gd", "Si", "Si", "Si", "Gd"], "cartesian_positions_angstrom": [[-0.587, 3.495, -13.05], [-0.241, 0.518, -12.489], [-3.434, 2.797, -12.484], [-3.328, 5.332, -10.57], [-1.756, 1.622, -10.314], [0.051, 2.992, -9.858], [-0.008, 3.586, -8.426], [-3.809, 4.454, -8.293], [-1.302, 4.494, -8.329], [1.29, 4.463, -8.219], [0.004, 0.166, -8.097], [-2.538, 3.798, -8.037], [0.001, 2.679, -7.056], [-2.547, 2.683, -7.044], [-2.551, 6.303, -7.048], [-1.274, 5.411, -7.067], [-1.262, 1.791, -7.034], [1.269, 1.825, -7.036], [0.001, 3.604, -5.774], [-3.829, 4.513, -5.737], [-1.276, 4.515, -5.749], [-1.276, 0.894, -5.731], [-2.55, 3.616, -5.723], [-0.0, 0.003, -5.731], [0.001, 2.708, -4.477], [-2.553, 6.322, -4.472], [-1.275, 5.418, -4.472], [-2.554, 2.708, -4.47], [1.276, 1.809, -4.467], [-1.275, 1.801, -4.47], [-1.278, 4.517, -3.194], [-3.832, 4.517, -3.194], [-1.278, 0.903, -3.194], [-2.555, 3.613, -3.194], [-5.11, 3.613, -3.194], [0.0, 3.613, -3.194], [-2.555, 2.71, -1.916], [-2.555, 6.323, -1.916], [0.0, 2.71, -1.916], [-1.278, 5.42, -1.916], [1.278, 1.807, -1.916], [-1.278, 1.807, -1.916], [-1.278, 4.517, -0.639], [-3.832, 4.517, -0.639], [-1.278, 0.903, -0.639], [-2.555, 3.613, -0.639], [0.0, 0.0, -0.639], [0.0, 3.613, -0.639], [-2.555, 2.71, 0.639], [-2.555, 6.323, 0.639], [0.0, 2.71, 0.639], [-1.278, 5.42, 0.639], [-3.832, 5.42, 0.639], [-1.278, 1.807, 0.639], [-1.278, 4.517, 1.916], [-3.832, 4.517, 1.916], [-1.278, 0.903, 1.916], [-2.555, 3.613, 1.916], [-5.11, 3.613, 1.916], [0.0, 3.613, 1.916], [-2.555, 2.71, 3.194], [-2.555, 6.323, 3.194], [0.0, 2.71, 3.194], [-1.278, 5.42, 3.194], [1.278, 1.807, 3.194], [-1.278, 1.807, 3.194], [-2.556, 3.612, 4.47], [-1.279, 4.517, 4.465], [-3.83, 4.517, 4.466], [0.001, 0.001, 4.471], [0.0, 3.615, 4.474], [-1.278, 0.903, 4.474], [-1.285, 5.43, 5.727], [-2.558, 6.328, 5.734], [-2.555, 2.709, 5.747], [0.008, 2.715, 5.754], [1.28, 1.806, 5.752], [-1.268, 1.809, 5.762], [-2.567, 3.636, 6.999], [-1.262, 4.51, 7.019], [0.004, 0.001, 7.055], [-3.842, 4.516, 7.017], [0.02, 3.614, 7.031], [1.285, 4.522, 7.046], [-1.293, 5.539, 8.144], [-2.541, 6.264, 8.239], [-2.567, 2.728, 8.301], [-3.821, 5.418, 8.336], [-0.002, 2.722, 8.344], [-1.26, 1.793, 8.39], [-2.569, 3.818, 9.398], [-0.014, 3.834, 9.41], [-3.704, 4.628, 9.647], [1.136, 4.618, 9.697], [-1.296, 4.305, 9.851], [-2.502, 6.518, 10.609], [-1.4, 2.399, 11.666], [-1.096, 5.0, 13.285], [0.842, 3.597, 13.334], [-3.977, 4.327, 13.829], [-1.406, 2.51, 15.345], [-1.77, 5.487, 15.507], [1.432, 3.22, 15.751], [-3.839, 4.242, 17.322], [-0.532, 4.606, 17.355], [1.426, 3.226, 18.956], [-1.788, 5.504, 19.179], [-1.413, 2.521, 19.431]]}}, {"contact_face": "(10-10)", "contact_strains_percent": [5.8, -6.6], "area_angstrom2": 27.7, "formula": "B44Gd8N45Si9", "electron_barrier_eV": 2.6, "hole_barrier_eV": 3.18, "interface_energy_J_per_m2": 2.44, "rough_electron_barriers_at_the_semiconductors_upper_and_lower_faces_from_the_field_in_its_middle_eV": [1.89, 3.31], "k_mesh": [6, 4, 1], "largest_force_eV_per_angstrom": 0.252, "relaxation_settled": true, "thickest_mixed_layer_angstrom": 0.0, "contact_atoms": 17, "contact_atoms_over_3.6_angstrom_from_the_semiconductors": 14, "structure_from_the_learned_potential": {"lattice_angstrom": [[2.555, 3.613, 0.0], [-5.11, 3.613, 0.0], [1.321, -0.851, 33.359]], "species": ["Gd", "Si", "Si", "Gd", "Gd", "N", "N", "N", "B", "B", "B", "N", "B", "N", "N", "B", "N", "B", "B", "N", "N", "B", "B", "N", "B", "N", "N", "B", "N", "N", "N", "B", "B", "B", "N", "N", "N", "B", "B", "B", "N", "N", "N", "B", "B", "B", "N", "N", "N", "B", "B", "B", "N", "N", "N", "B", "B", "B", "N", "N", "N", "B", "B", "B", "B", "B", "N", "B", "N", "N", "B", "B", "N", "N", "B", "N", "B", "B", "B", "N", "N", "N", "B", "B", "B", "N", "N", "N", "B", "B", "B", "N", "N", "N", "Gd", "Si", "Si", "Gd", "Gd", "Si", "Si", "Gd", "Si", "Si", "Si", "Gd"], "cartesian_positions_angstrom": [[-3.857, 4.162, -12.53], [-1.037, 4.882, -12.045], [0.929, 3.436, -11.907], [-1.372, 2.315, -10.383], [-2.494, 6.487, -9.253], [-1.294, 4.121, -8.761], [1.139, 4.564, -8.439], [-3.682, 4.593, -8.383], [-0.019, 3.766, -8.187], [-2.546, 3.772, -8.157], [-1.263, 1.754, -7.116], [-0.003, 2.697, -7.083], [-3.822, 5.388, -7.058], [-2.56, 2.711, -7.036], [-2.541, 6.243, -6.952], [-1.285, 5.589, -6.758], [-1.274, 0.886, -5.789], [0.023, 3.588, -5.754], [0.001, -0.009, -5.748], [-1.249, 4.495, -5.746], [-3.843, 4.501, -5.746], [-2.556, 3.637, -5.71], [-1.268, 1.792, -4.485], [0.005, 2.7, -4.486], [1.279, 1.8, -4.466], [-2.549, 2.704, -4.474], [-2.553, 6.317, -4.46], [-1.274, 5.429, -4.43], [-1.278, 4.517, -3.194], [-3.832, 4.517, -3.194], [-1.278, 0.903, -3.194], [-2.555, 3.613, -3.194], [-5.11, 3.613, -3.194], [0.0, 3.613, -3.194], [-2.555, 2.71, -1.916], [-2.555, 6.323, -1.916], [0.0, 2.71, -1.916], [-1.278, 5.42, -1.916], [1.278, 1.807, -1.916], [-1.278, 1.807, -1.916], [-1.278, 4.517, -0.639], [-3.832, 4.517, -0.639], [-1.278, 0.903, -0.639], [-2.555, 3.613, -0.639], [0.0, 0.0, -0.639], [0.0, 3.613, -0.639], [-2.555, 2.71, 0.639], [-2.555, 6.323, 0.639], [0.0, 2.71, 0.639], [-1.278, 5.42, 0.639], [-3.832, 5.42, 0.639], [-1.278, 1.807, 0.639], [-1.278, 4.517, 1.916], [-3.832, 4.517, 1.916], [-1.278, 0.903, 1.916], [-2.555, 3.613, 1.916], [-5.11, 3.613, 1.916], [0.0, 3.613, 1.916], [-2.555, 2.71, 3.194], [-2.555, 6.323, 3.194], [0.0, 2.71, 3.194], [-1.278, 5.42, 3.194], [1.278, 1.807, 3.194], [-1.278, 1.807, 3.194], [-0.004, 3.613, 4.453], [0.0, 0.0, 4.452], [-1.281, 0.893, 4.47], [-2.549, 3.614, 4.457], [-3.83, 4.507, 4.476], [-1.277, 4.514, 4.474], [-1.277, 1.796, 5.726], [1.28, 1.804, 5.727], [-0.003, 2.697, 5.742], [-2.556, 6.317, 5.744], [-1.275, 5.417, 5.732], [-2.549, 2.7, 5.748], [0.004, -0.003, 6.968], [0.003, 3.611, 6.973], [-2.548, 3.602, 6.986], [-1.274, 0.891, 7.031], [-3.827, 4.497, 7.026], [-1.274, 4.5, 7.03], [-1.272, 1.788, 8.298], [1.279, 1.787, 8.286], [-1.272, 5.383, 8.315], [-2.548, 6.264, 8.324], [0.006, 2.666, 8.338], [-2.555, 2.655, 8.354], [0.009, 0.115, 9.311], [-0.004, 3.766, 9.363], [-2.549, 3.756, 9.37], [-1.277, 4.416, 9.594], [-3.849, 4.421, 9.622], [1.304, 4.407, 9.632], [-0.014, 1.518, 11.701], [-2.846, 6.274, 13.197], [0.301, 4.015, 13.285], [-2.536, 3.319, 13.754], [0.016, 1.52, 15.333], [-2.175, 5.778, 15.476], [-0.259, 4.424, 15.659], [-2.61, 3.376, 17.306], [1.612, 3.1, 17.321], [-0.243, 4.418, 18.943], [-2.172, 5.774, 19.159], [0.02, 1.513, 19.305]]}, "structure_relaxed_in_r2scan": {"lattice_angstrom": [[2.555, 3.613, 0.0], [-5.11, 3.613, 0.0], [1.319, -0.856, 33.339]], "species": ["Gd", "Si", "Si", "Gd", "Gd", "N", "N", "N", "B", "B", "B", "N", "B", "N", "N", "B", "N", "B", "B", "N", "N", "B", "B", "N", "B", "N", "N", "B", "N", "N", "N", "B", "B", "B", "N", "N", "N", "B", "B", "B", "N", "N", "N", "B", "B", "B", "N", "N", "N", "B", "B", "B", "N", "N", "N", "B", "B", "B", "N", "N", "N", "B", "B", "B", "B", "B", "N", "B", "N", "N", "B", "B", "N", "N", "B", "N", "B", "B", "B", "N", "N", "N", "B", "B", "B", "N", "N", "N", "B", "B", "B", "N", "N", "N", "Gd", "Si", "Si", "Gd", "Gd", "Si", "Si", "Gd", "Si", "Si", "Si", "Gd"], "cartesian_positions_angstrom": [[-3.949, 4.355, -12.517], [-1.122, 5.068, -12.009], [0.806, 3.652, -11.953], [-1.437, 2.457, -10.369], [-2.539, 6.564, -9.304], [-1.292, 4.461, -8.366], [1.149, 4.632, -8.421], [-3.708, 4.614, -8.379], [0.0, 3.876, -8.086], [-2.57, 3.85, -8.054], [-1.261, 1.823, -7.106], [0.01, 2.732, -7.073], [-3.814, 5.427, -7.052], [-2.57, 2.736, -7.017], [-2.551, 6.275, -6.96], [-1.304, 5.485, -6.957], [-1.275, 0.917, -5.775], [0.012, 3.628, -5.738], [-0.0, -0.003, -5.779], [-1.263, 4.517, -5.726], [-3.846, 4.514, -5.742], [-2.564, 3.637, -5.714], [-1.27, 1.809, -4.488], [0.006, 2.713, -4.475], [1.278, 1.806, -4.477], [-2.553, 2.711, -4.464], [-2.561, 6.326, -4.457], [-1.284, 5.431, -4.458], [-1.278, 4.517, -3.194], [-3.832, 4.517, -3.194], [-1.278, 0.903, -3.194], [-2.555, 3.613, -3.194], [-5.11, 3.613, -3.194], [0.0, 3.613, -3.194], [-2.555, 2.71, -1.916], [-2.555, 6.323, -1.916], [0.0, 2.71, -1.916], [-1.278, 5.42, -1.916], [1.278, 1.807, -1.916], [-1.278, 1.807, -1.916], [-1.278, 4.517, -0.639], [-3.832, 4.517, -0.639], [-1.278, 0.903, -0.639], [-2.555, 3.613, -0.639], [0.0, 0.0, -0.639], [0.0, 3.613, -0.639], [-2.555, 2.71, 0.639], [-2.555, 6.323, 0.639], [0.0, 2.71, 0.639], [-1.278, 5.42, 0.639], [-3.832, 5.42, 0.639], [-1.278, 1.807, 0.639], [-1.278, 4.517, 1.916], [-3.832, 4.517, 1.916], [-1.278, 0.903, 1.916], [-2.555, 3.613, 1.916], [-5.11, 3.613, 1.916], [0.0, 3.613, 1.916], [-2.555, 2.71, 3.194], [-2.555, 6.323, 3.194], [0.0, 2.71, 3.194], [-1.278, 5.42, 3.194], [1.278, 1.807, 3.194], [-1.278, 1.807, 3.194], [0.002, 3.611, 4.467], [0.0, -0.004, 4.464], [-1.275, 0.902, 4.472], [-2.552, 3.612, 4.465], [-3.832, 4.512, 4.47], [-1.275, 4.515, 4.473], [-1.276, 1.807, 5.744], [1.278, 1.804, 5.739], [0.004, 2.706, 5.749], [-2.553, 6.319, 5.752], [-1.275, 5.413, 5.75], [-2.556, 2.707, 5.752], [-0.001, 0.009, 6.994], [-0.002, 3.616, 7.021], [-2.553, 3.611, 7.012], [-1.278, 0.906, 7.018], [-3.83, 4.517, 7.024], [-1.28, 4.512, 7.029], [-1.264, 1.815, 8.327], [1.262, 1.817, 8.324], [-1.276, 5.4, 8.36], [-2.558, 6.29, 8.308], [0.007, 2.702, 8.313], [-2.559, 2.684, 8.34], [-0.001, 0.156, 9.299], [0.002, 3.718, 9.51], [-2.547, 3.793, 9.369], [-1.292, 4.448, 9.593], [-3.854, 4.448, 9.602], [1.313, 4.474, 9.57], [-0.119, 1.699, 11.649], [-2.953, 6.48, 13.212], [0.202, 4.205, 13.305], [-2.616, 3.504, 13.767], [-0.061, 1.693, 15.302], [-2.236, 5.938, 15.439], [-0.335, 4.599, 15.717], [-2.741, 3.588, 17.308], [1.63, 3.196, 17.298], [-0.346, 4.596, 18.912], [-2.241, 5.95, 19.163], [-0.074, 1.689, 19.298]]}}], "notes_on_the_results": {"notes": ["the search could add or remove atoms at the chemical potentials given, as if from a reservoir, and the interface energy includes what that gained; had the two crystals been their only source, with pure elements left over, the same cells would give 3.53 J/m², or less if those elements reacted in turn"]}, "run_times": ["structure search with the learned potential PET-MAD, 2 runs (106 to 108 atoms): 673 to 720 s each on 16 vCPUs (AMD EPYC).", "r²SCAN relaxation in our DFT code, 2 runs (106 to 108 atoms): 338 to 403 s each on 16 vCPUs (AMD EPYC, Intel Xeon).", "r²SCAN single point in our DFT code, 2 runs (106 to 108 atoms): 130 to 199 s each on 16 vCPUs (Intel Xeon)."]}